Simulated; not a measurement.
{"formula": "Y4Sb2PTe", "space_group": "P2/m", "property": "Mössbauer parameters", "of": {"nucleus": "121Sb"}, "method": {"name": "r²SCAN+rVV10", "program": "dft", "known_error": "In our tests its isomer shifts missed 16 measured ones by 0.5 mm/s on average, and its quadrupole couplings missed 83 measured ones of various elements, three of them Sb's, by 10% in the median."}, "notes": ["The parameters are for atoms at rest. Velocities are for the γ ray of 37.13 keV. The coupling is eQVzz, for the ground level's tabulated quadrupole moment Q of −543 mb (Stone, IAEA, INDC(NDS)-0833, 2021). A site's number counts its element's sites in the structure's order.", "The isomer shift is against InSb, from the density at the nucleus by a straight line that is fitted to the measured shifts of 16 sites. In our tests that line put InSb itself at +0.47 mm/s, and not at zero. How well it ranks similar crystals hasn't been tested.", "Spin–orbit coupling is left out, which can move the gradients at and beside Sb and Te. In our tests it moved some heavy elements' by next to nothing, and Bi's in Bi₂Se₃ by over half."], "structure": {"cell": {"a": 7.388, "b": 4.261, "c": 7.431, "beta": 109.36}, "sites": [["Y", "2m", 0.2639, 0, 0.769], ["Y", "2n", 0.2542, 0.5, 0.2341], ["Sb", "1a", 0, 0, 0], ["Sb", "1f", 0, 0.5, 0.5], ["P", "1e", 0.5, 0.5, 0], ["Te", "1g", 0.5, 0, 0.5]], "relaxed_in": "r²SCAN+rVV10", "starting_structure": "a calculated one from the Alexandria database"}, "values": {"sites": {"Sb1": {"isomer_shift_mm_per_s": 1.6, "quadrupole_coupling_mm_per_s": -0.75, "Vzz_1e21_V_per_m2": 1.7, "asymmetry": 0.34, "Vzz_axis": "at 47° to its shortest bond (to Y)"}, "Sb2": {"isomer_shift_mm_per_s": 1.53, "quadrupole_coupling_mm_per_s": -1.09, "Vzz_1e21_V_per_m2": 2.49, "asymmetry": 0.27, "Vzz_axis": "at 77° to its shortest bond (to Y)"}}, "mean_isomer_shift_mm_per_s": 1.56}, "ground_state": {"method": "r²SCAN+rVV10", "program": "dft", "energy_above_hull_meV_per_atom": 63, "magnetic_order": "none"}, "notes_on_the_results": {"notes": ["By Löwdin's projections, Sb1's valence shell holds 1.48 s and 3.98 p electrons, of which the p orbital along the axis of Vzz holds 1.33 electrons, and the two across it 1.33 each on average; Sb2's valence shell holds 1.55 s and 4.03 p electrons, of which the p orbital along the axis of Vzz holds 1.34 electrons, and the two across it 1.35 each on average. These counts move charge from anions to cations, so they compare only between sites with like neighbours, and to about 0.03 electron. In our tests an imbalance of under 0.2 electron followed the gradient poorly. In a few test crystals an s electron was worth about −19 mm/s of shift, and a p electron +1."]}, "run_times": {"this_property": ["r²SCAN+rVV10 single point with electric field gradients, 2 runs (8 atoms): 19 s (864 k-points) and 32 s (1,760 k-points) on 16 vCPUs (AMD EPYC).", "r²SCAN+rVV10 single point (8 atoms, 384 k-points): 16 s on 16 vCPUs (AMD EPYC).", "Together these used 18 vCPU-minutes."]}}